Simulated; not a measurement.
{"formula": "BaZr(BO3)2", "space_group": "R-3", "property": "core-level shift in X-ray photoemission", "of": {"line": "B 1s", "reference": "ZrB₂, in space group 191"}, "method": {"name": "r²SCAN without spin–orbit coupling, with a core electron taken out of one atom in a supercell of 80 atoms, and the valence electrons relaxed (ΔSCF). Our own script subtracts the reference crystal's result", "program": "VASP 6.6.1, with our DFT code and pydefect 0.10.1 for a charged supercell's images", "known_error": "In our tests on 16 lines of oxides with a gap, 11 shifts were 0.4 to 1.5 eV above the measured ones, by 1.1 on average, and the others, which were Ti's and those of the narrow-gap Bi₂O₂Se, were up to 0.8 below them."}, "notes": ["The hole leaves the supercell charged. The screening part includes a correction of +0.61 eV for its periodic images, with the electrons' permittivity of 2.9 to 3.4 that our DFT code gives in r²SCAN.", "Counted from the valence band's top, as the known error's measurements of such crystals are too, a shift tells as much of that top as of the atom's charge. Counted from the Fermi level, as most spectra are, the line would lie higher by up to that top's real distance from the conduction band. The top is r²SCAN's, whose error differs between kinds of state, so a small shift between two crystals with unlike tops may be the functional's.", "A positive shift is a higher binding energy than the reference's. The initial-state part is from the level's depth in the ground state, and the screening part is positive where the hole is screened less well than in the reference. Satellites, vibrations and surfaces are left out.", "The level's depth is from the crystal's own cell, and the screening part from two runs of the supercell with the same settings, with the hole and without. There the hole's atom is a species of its own, and the others may have softer PAW files.", "The reference was calculated at its measured structure.", "The remaining notes are on the crystal's structure and ground state.", "The gap in r²SCAN is typically 20 to 30% too narrow, by our tests."], "values": {"binding_energy_from_the_valence_band_top_eV": 189.01, "binding_energy_shift_eV": 1.11, "initial_state_part_eV": -1.71, "screening_part_eV": 2.82, "counted_from": "the valence band's top", "reference_counted_from": "the Fermi level"}, "structure": {"cell": {"a": 5.182, "c": 16.957}, "sites": [["Ba", "3a", 0, 0, 0], ["Zr", "3b", 0, 0, 0.5], ["B", "6c", 0, 0, 0.2384], ["O", "18f", 0.0345, 0.4619, 0.9066]], "relaxed_in": "r²SCAN", "starting_structure": "a calculated one from the Alexandria database"}, "ground_state": {"method": "r²SCAN", "program": "our DFT code", "energy_above_hull_meV_per_atom": 0, "magnetic_order": "none"}, "run_times": {"this_property": ["Our DFT code, r²SCAN DFPT permittivity and Born charges with their ground state (10 atoms, 81 k-points, further k-points of its own for the field's response): 8 s on 16 vCPUs (Intel Xeon).", "pydefect, image-charge correction: 2 s on 4 vCPUs (AMD EPYC).", "Its runs, timed or not, include those on its reference."]}}